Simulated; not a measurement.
{"series": "Zn in elemental metals, on the host's site", "what_changes": "the host", "about": "These values are gathered from the members' own records, and the series may have further members that aren't given here. A pair of members is compared in the methods that have both. The methods disagree on it if two put it in opposite orders, each by more than any stated margin, and it's otherwise too close to tell if one is within that margin. Signs are counted likewise. A percentage is null where the mean size is within the margin. Agreement between methods doesn't show that they're right.", "quantities": [{"quantity": "the solution energy from the guest's element, with the replaced atom going to its own pure element, in eV", "methods_and_checks": [{"for": ["Ti", "Zr", "Nb", "Hf", "Ta", "β-Ta", "β-W", "Re", "Os"], "about": "Calculated in the DFT code at 0 K, at r²SCAN's structures, which began from a learned potential's search. The other methods are single points. These solution energies haven't been checked against measurements."}, {"for": ["V", "fcc Co", "Pd"], "about": "The other methods are single points. These solution energies haven't been checked against measurements."}], "members": [{"member": "Ti", "r²SCAN": -0.32, "PBEsol": -0.31, "RPBE": -0.25, "optB86b-vdW": -0.31}, {"member": "V"}, {"member": "fcc Co"}, {"member": "Zr", "r²SCAN": -0.15, "PBEsol": -0.22, "RPBE": -0.16, "optB86b-vdW": -0.22}, {"member": "Nb", "r²SCAN": -0.04, "PBEsol": 0.03, "RPBE": 0.05, "optB86b-vdW": 0.02}, {"member": "Pd"}, {"member": "Hf", "r²SCAN": 0.05, "PBEsol": 0.0, "RPBE": 0.04, "optB86b-vdW": -0.01}, {"member": "Ta", "r²SCAN": 0.33, "PBEsol": 0.49, "RPBE": 0.41, "optB86b-vdW": 0.48}, {"member": "β-Ta", "r²SCAN": -0.01, "PBEsol": -0.05, "RPBE": 0.11, "optB86b-vdW": -0.02}, {"member": "β-W", "r²SCAN": 1.06, "PBEsol": 0.98, "RPBE": 1.12, "optB86b-vdW": 1.02}, {"member": "Re", "r²SCAN": 0.66, "PBEsol": 0.8, "RPBE": 0.81, "optB86b-vdW": 0.81}, {"member": "Os", "r²SCAN": 1.16, "PBEsol": 1.23, "RPBE": 1.19, "optB86b-vdW": 1.18}]}, {"quantity": "the migration barrier of the guest and a vacancy as a pair, along the easiest direction, in eV", "methods_and_checks": [{"for": ["V", "fcc Co", "Pd"], "about": "The other methods are single points. In metals, solutes' activation energies by vacancies were on average 6% off the measured ones, and their differences 74%. That misses our mark for the differences."}, {"for": ["Zr", "Hf", "β-W", "Re", "Os"], "about": "Calculated in the DFT code at 0 K, at r²SCAN's structures, which began from a learned potential's search. The other methods are single points. In metals, solutes' activation energies by vacancies were on average 6% off the measured ones, and their differences 74%. That misses our mark for the differences."}], "members": [{"member": "V"}, {"member": "fcc Co"}, {"member": "Zr", "r²SCAN": 0.9, "PBEsol": 0.88, "RPBE": 0.77, "optB86b-vdW": 0.83}, {"member": "Pd"}, {"member": "Hf", "r²SCAN": 0.9, "PBEsol": 0.8, "RPBE": 0.84, "optB86b-vdW": 0.81}, {"member": "β-W", "r²SCAN": 3.07, "PBEsol": 2.89, "RPBE": 2.85, "optB86b-vdW": 2.8}, {"member": "Re", "r²SCAN": 1.81, "PBEsol": 1.84, "RPBE": 1.73, "optB86b-vdW": 1.78}, {"member": "Os", "r²SCAN": 3.02, "PBEsol": 3.05, "RPBE": 2.86, "optB86b-vdW": 2.91}]}, {"quantity": "the activation energy with equilibrium vacancies, in eV", "methods_and_checks": [{"for": ["V", "fcc Co", "Pd"], "about": "The other methods are single points. In metals, solutes' activation energies by vacancies were on average 6% off the measured ones, and their differences 74%. That misses our mark for the differences."}, {"for": ["Zr", "Hf", "β-W", "Re", "Os"], "about": "Calculated in the DFT code at 0 K, at r²SCAN's structures, which began from a learned potential's search. The other methods are single points. In metals, solutes' activation energies by vacancies were on average 6% off the measured ones, and their differences 74%. That misses our mark for the differences."}], "members": [{"member": "V"}, {"member": "fcc Co"}, {"member": "Zr", "r²SCAN": 3.15, "PBEsol": 3.03, "RPBE": 2.78, "optB86b-vdW": 2.96}, {"member": "Pd"}, {"member": "Hf", "r²SCAN": 3.38, "PBEsol": 3.14, "RPBE": 3.05, "optB86b-vdW": 3.11}, {"member": "β-W", "r²SCAN": 6.61, "PBEsol": 6.46, "RPBE": 6.1, "optB86b-vdW": 6.23}, {"member": "Re", "r²SCAN": 4.88, "PBEsol": 5.12, "RPBE": 4.65, "optB86b-vdW": 4.91}, {"member": "Os", "r²SCAN": 5.85, "PBEsol": 6.09, "RPBE": 5.52, "optB86b-vdW": 5.8}]}, {"quantity": "the binding energy of the lowest pair of the guest and a vacancy, positive where they attract, in eV", "methods_and_checks": [{"for": ["V", "fcc Co", "Pd"], "about": "The other methods are single points. In metals, solutes' activation energies by vacancies were on average 6% off the measured ones, and their differences 74%. That misses our mark for the differences."}, {"for": ["Zr", "Hf", "β-W", "Re", "Os"], "about": "Calculated in the DFT code at 0 K, at r²SCAN's structures, which began from a learned potential's search. The other methods are single points. In metals, solutes' activation energies by vacancies were on average 6% off the measured ones, and their differences 74%. That misses our mark for the differences."}], "members": [{"member": "V"}, {"member": "fcc Co"}, {"member": "Zr", "r²SCAN": 0.04, "PBEsol": 0.03, "RPBE": 0.03, "optB86b-vdW": 0.03}, {"member": "Pd"}, {"member": "Hf", "r²SCAN": 0.04, "PBEsol": 0.02, "RPBE": 0.03, "optB86b-vdW": 0.02}, {"member": "β-W", "r²SCAN": 0.22, "PBEsol": 0.18, "RPBE": 0.21, "optB86b-vdW": 0.18}, {"member": "Re", "r²SCAN": 0.19, "PBEsol": 0.22, "RPBE": 0.21, "optB86b-vdW": 0.21}, {"member": "Os", "r²SCAN": 0.44, "PBEsol": 0.44, "RPBE": 0.41, "optB86b-vdW": 0.41}]}]}